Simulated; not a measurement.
{"formula": "KFe2Al3Si2O10(OH)2", "space_group": "P1", "property": "relaxed structure and formation energy", "method": {"name": "r²SCAN+U (U = 2.5 eV on Fe)", "program": "dft", "known_error": "On oxides and halides with a U in our tests, it missed measured formation enthalpies by 0.03 eV per atom and volumes by 1% on average. Its competing phases and elements may have used any of our builds. Put on one zero, their energies agreed within 0.13 meV per atom in nine of ten, but about one magnetic run in fifty ended in another state."}, "notes": ["A learned potential took the relaxation's first steps, and DFT finished it. No distortion of lower symmetry was looked for, except any that an order of spins or orbitals brings, so the crystal may be unstable against one.", "The hull is built from a list of measured and predicted phases of these elements, in the same method. Most of those were relaxed by a learned potential and then loosely by DFT, which in a few left the potential's cell as it was.", "The energies of the metals with a U, and of O₂, F₂ and Cl₂, each have a shift that is fitted to measured formation enthalpies.", "A label such as Fe1 counts that element's sites, in the structure's order.", "Our list of phases has no other structure of this formula, so none was compared.", "The relaxed crystal is itself among the listed phases, one from the Materials Project.", "Its gap is called direct or indirect in the zone of the magnetic cell, which is twice as large as the crystal's primitive cell and folds its bands.", "In our tests on oxides, the gap in r²SCAN with a U missed measured ones by 0.5 eV on average, and was about as often too wide as too narrow.", "r²SCAN+U can choose the wrong magnetic order, or give one to a crystal that really has none."], "caution": "Some of these results are doubtful; see the notes after them.", "values": {"formation_energy_eV_per_atom": -2.645, "energy_above_hull_meV_per_atom": 0, "band_gap_eV": 3.27, "gap_is_direct": true, "least_direct_gap_eV": 3.27, "density_g_per_cm3": 3.19, "volume_Å3_per_atom": 11.39, "magnetic_order": "antiferromagnetic", "kind_of_order_is_decided_in_this_method": true, "net_moment_μB_per_formula_unit": 0.0, "dimensions_of_bonding": 3, "is_polar": true, "nearest_neighbours_Å": {"H–O": 0.96, "Si–O": 1.62, "Al–O": 1.74, "Fe–O": 2.06, "K–O": 2.87}, "neighbours": {"K": "8 O (6 at 2.87 to 2.89 and 2 at 3.45 to 3.48 Å) [4 more O at 3.59 to 3.63 Å]", "Fe1 and Fe2": "6 O at 2.06 to 2.22 Å [FeO₆ octahedron, angles 73 to 102°]", "Al1 and Al2": "4 O at 1.74 to 1.77 Å [AlO₄ tetrahedron]", "Al3": "6 O at 1.87 to 1.93 Å [AlO₆ octahedron, angles 83 to 98°]", "H1": "1 O at 0.96 Å, facing 1 O at 2.51 Å (O–H···O 124°)", "H2": "1 O at 0.96 Å, facing 1 O at 2.39 Å (O–H···O 128°)", "Si1 and Si2": "4 O at 1.62 to 1.67 Å [SiO₄ tetrahedron]", "O1, O4, O5 and O7": "1 Si at 1.62 Å, 1 Al at 1.74 Å (Si–O–Al 135 to 136°) and 1 K at 2.87 to 2.89 Å", "O2 and O11": "1 H at 0.96 Å, 1 Al at 1.91 to 1.93 Å and 2 Fe at 2.12 to 2.16 Å", "O3 and O10": "2 Al at 1.77 to 1.91 Å and 2 Fe at 2.06 to 2.14 Å", "O6 and O8": "1 Si at 1.67 Å, 1 Al at 1.92 to 1.93 Å (Si–O–Al 129°) and 2 Fe at 2.17 to 2.22 Å", "O9 and O12": "1 Si at 1.62 Å, 1 Al at 1.75 Å (Si–O–Al 128 to 129°) and 2 K (1 at 2.87 and 1 at 3.45 to 3.48 Å)"}, "shortest_distances_of_other_pairs_Å": {"Al–Si": 3.03, "Fe–Al": 3.04, "Fe–Fe": 3.06, "Al–Al": 3.25, "Fe–Si": 3.3, "K–Si": 3.79, "K–Al": 3.79}, "lowest_mixture_of_other_formulas": [{"formula": "AlO(OH)", "space_group": "Pnma", "share_of_atoms": 0.364, "formation_energy_eV_per_atom": -2.572, "structure_is_from": "the Materials Project"}, {"formula": "Fe2SiO4", "space_group": "Pnma", "share_of_atoms": 0.318, "formation_energy_eV_per_atom": -2.203, "structure_is_from": "the Materials Project"}, {"formula": "KAlSiO4", "space_group": "P31c", "share_of_atoms": 0.318, "formation_energy_eV_per_atom": -3.109, "structure_is_from": "the Materials Project"}], "energy_above_that_mixture_meV_per_atom": -20}, "measured": ["Measured on KFe2Al(Si2Al2O10)(OH)2 (siderophyllite, C2/m): density 3.1 g/cm³."], "structure": {"cell": {"a": 5.332, "b": 5.353, "c": 10.301, "alpha": 95.74, "beta": 94.93, "gamma": 119.83}, "sites": [["K", "1a", 0.0051, -0.0028, 0.0002], ["Fe", "1a", 0.158, 0.832, 0.5018], ["Fe", "1a", 0.4923, 0.5047, 0.4992], ["Al", "1a", 0.2558, 0.5903, 0.7724], ["Al", "1a", 0.7361, 0.4061, 0.228], ["Al", "1a", 0.823, 0.1773, 0.4996], ["H", "1a", 0.0543, 0.0889, 0.3055], ["H", "1a", 0.8942, 0.9546, 0.6938], ["Si", "1a", 0.4108, 0.7529, 0.2268], ["Si", "1a", 0.5986, 0.2601, 0.7741], ["O", "1a", 0.0698, 0.6479, 0.1819], ["O", "1a", 0.0883, 0.1243, 0.4005], ["O", "1a", 0.169, 0.5092, 0.5975], ["O", "1a", 0.3746, 0.9582, 0.822], ["O", "1a", 0.4715, 0.4931, 0.1787], ["O", "1a", 0.4902, 0.838, 0.3911], ["O", "1a", 0.528, 0.5131, 0.8213], ["O", "1a", 0.5607, 0.2033, 0.6097], ["O", "1a", 0.6199, 0.0426, 0.1659], ["O", "1a", 0.7798, 0.4348, 0.4023], ["O", "1a", 0.858, 0.9103, 0.5989], ["O", "1a", 0.9341, 0.3626, 0.8322]], "relaxed_in": "r²SCAN+U (U = 2.5 eV on Fe)", "before_relaxation": {"source": "a calculated one from the Materials Project", "space_group": "P1", "cell": {"a": 5.389, "b": 5.409, "c": 10.528, "alpha": 95.68, "beta": 94.72, "gamma": 119.87}, "sites": [["K", "1a", 0, 0, 0], ["Fe", "1a", 0.158, 0.8312, 0.5009], ["Fe", "1a", 0.4907, 0.5047, 0.4996], ["Al", "1a", 0.2496, 0.5861, 0.7692], ["Al", "1a", 0.741, 0.4097, 0.2317], ["Al", "1a", 0.8239, 0.1781, 0.4996], ["H", "1a", 0.0598, 0.0968, 0.3088], ["H", "1a", 0.8896, 0.9493, 0.69], ["Si", "1a", 0.4156, 0.7563, 0.2298], ["Si", "1a", 0.5926, 0.2562, 0.7709], ["O", "1a", 0.0746, 0.6483, 0.1847], ["O", "1a", 0.0916, 0.1285, 0.4026], ["O", "1a", 0.1659, 0.5065, 0.5971], ["O", "1a", 0.3697, 0.9538, 0.8188], ["O", "1a", 0.4793, 0.4988, 0.1819], ["O", "1a", 0.4917, 0.8389, 0.3922], ["O", "1a", 0.5196, 0.507, 0.8182], ["O", "1a", 0.5571, 0.2011, 0.6082], ["O", "1a", 0.624, 0.0469, 0.1696], ["O", "1a", 0.7835, 0.4371, 0.4036], ["O", "1a", 0.8564, 0.9076, 0.5962], ["O", "1a", 0.9277, 0.3603, 0.829]]}}, "notes_on_the_results": {"notes": ["Through its 6 O, each Fe shares edges with 3 Fe and 3 Al, and corners with 2 Al and 2 Si. Through their 4 O, Al1 and Al2 each share corners with 2 Fe, 1 Al (Al–O–Al 125 to 126°) and 3 Si. Through its 6 O, Al3 shares edges with 6 Fe, and corners with 2 Al (Al–O–Al 125 to 126°) and 2 Si. Through its 4 O, each Si shares corners with 2 Fe and 4 Al. That count leaves out K.", "The formation energy is relative to bcc K, Fe's fitted energy, fcc Al, H₂ molecules, diamond Si and O₂'s fitted energy.", "Occupations of the d shells' natural orbitals, out of 1 for each spin, with U = 2.5 eV on Fe: Fe1, majority 1.00 × 4, 0.99 and minority 0.98, 0.12, 0.09, 0.03 × 2; Fe2, majority 1.00 × 4, 0.99 and minority 0.98, 0.13, 0.08, 0.03 × 2.", "The electrons with a U may settle in several states, and this is the lowest that a search found in this cell."]}, "run_times": {"relaxation_and_ground_state": ["The learned potential PET-OMat, first guess at the structure, which DFT may not use (22 atoms): 9 s on 4 vCPUs (AMD EPYC).", "r²SCAN+U single point, 31 runs (spin-polarised): from 10 s (22 atoms, 32 k-points, light settings) to 4.5 min (44 atoms, 84 k-points) on 16 vCPUs, summing to 18 min.", "r²SCAN+U single point (22 atoms, 32 k-points, light settings): 18 s on 4 vCPUs (Intel Xeon).", "r²SCAN+U search for the lowest filling of the orbitals, 2 runs (spin-polarised, light settings): 61 s (44 atoms, 6 k-points) and 3.6 min (22 atoms, 12 k-points) on 4 vCPUs (Intel Xeon).", "r²SCAN+U relaxation (22 atoms, 40 k-points, spin-polarised, 6 steps): 61 s on 16 vCPUs (Intel Xeon).", "r²SCAN+U single point with band energies, 2 runs (44 atoms, 84 k-points, spin-polarised): 64 s (bands at 29 k-points) and 4.4 min (bands at 103 k-points) on 16 vCPUs.", "Together these used 6.9 vCPU-hours."]}}